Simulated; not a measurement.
{"formula": "Mn3SnN", "space_group": "Pm-3m", "property": "phonon-limited electrical resistivity", "method": {"name": "An attempt at harmonic phonons and their coupling to each spin's electrons by linear response in PBEsol, without spin–orbit coupling, and then at the Boltzmann equation with the spins held as they came out, whose result our own script scales to the converged plasma energies", "program": "dft"}, "notes": ["Magnons and disorder of the spins are left out. They add to the resistivity and mix the two spins' currents, the more so the nearer the ordering temperature is, which isn't calculated here.", "These numbers are for spins that are held in order, which can itself make directions differ. If the real crystal orders only below 300 K, or not at all, then at 300 K its current isn't polarised, and any disordered moments may scatter more than the phonons do.", "It's in PBEsol since the DFT code's linear response in r²SCAN doesn't take magnets.", "The remaining notes are on the crystal's structure and ground state.", "A non-collinear magnetic order, of which none was calculated, may be lower.", "r²SCAN can give a metal moments that are too large, or that the real one lacks, and can choose the wrong order.", "r²SCAN's large moments on Mn made several metals' volumes over 5% too large in our tests."], "caution": "Some of these results are doubtful; see the notes after them.", "values": {"resistivity_300K_microohm_cm": null}, "structure": {"cell": {"a": 4.087}, "sites": [["Mn", "3c", 0, 0.5, 0.5], ["Sn", "1a", 0, 0, 0], ["N", "1b", 0.5, 0.5, 0.5]], "relaxed_in": "r²SCAN", "starting_structure": "a measured one from the Crystallography Open Database"}, "measured": ["The measured Néel temperature is 475 K, below which the lattice is tetragonally distorted, by neutron diffraction, on a powder (quoted by Rimmler, thesis, 2024)."], "ground_state": {"method": "r²SCAN", "program": "dft", "energy_above_hull_meV_per_atom": 0, "magnetic_order": "antiferromagnetic", "kind_of_order_is_decided_in_this_method": false}, "notes_on_the_results": {"notes": ["No value is given. PBEsol loses or turns 62% of its moments, so the response would be of another state than the ground state's. Either state may be the real one.", "The run's numbers follow all the same. They may be far off.", "The DFT code relaxed the crystal again in PBEsol, starting from the ground state's magnetic order, where its volume is 17.2% smaller. The moments within its atoms' spheres are 62% below the ground state's. Linear response gave its harmonic phonons and their coupling to each spin's electrons, on a mesh that stands for a supercell 13 Å wide.", "With the spins held as they came out, the Boltzmann equation gives a perfect crystal 94.6 μΩ cm from phonons at 300 K, as the inverse of its mean conductivity. Its principal values are 93.0, 93.0 and 97.7. The mean free path, weighted by the current, is 1.75 nm. That is so short that a real crystal's resistivity would begin to saturate.", "Carriers, in PBEsol: those of each spin have a plasma energy of 1.82 eV and 0.48 states per eV per atom, with λ = 0.53 and λ_tr = 0.59. λ_tr counts each collision by how much it turns the current.", "The two spins conduct alike along every direction, so the current isn't polarised.", "By Drude's formula, the resistivity is scaled from the plasma energies on the Fermi surface's mesh to the converged ones. On half as many points along each axis of that mesh, it differs by up to 2%. For any spin that carries much of the current, the full mesh's density of states is within 3% of the converged one. The phonons' own mesh wasn't refined. At q = (0.24, 0.24, 0.24) and q = (0.25, 0.25, −0.26) in the reciprocal axes of the cell that is given, where a distortion would double the magnetic cell, the phonons are merely interpolated, so an instability there could be missed.", "The remaining notes are on the crystal's structure and ground state.", "The magnetic order is undecided, since the lowest states are too close to rank with confidence.", "In its magnetic order, a distortion strains the crystal by up to 2.7%, which is averaged out in the structure that is given."], "on_the_method": {"known_error": "It leaves out magnons and disorder of the spins, and in our tests it gave 0.24 to 0.79 times the measured resistivities of seven magnets that are ordered at 300 K, and Fe's current a polarisation of 21%, against 77% measured in a film (arXiv:2412.20531). Those runs had passed the checks that this one failed."}}, "run_times": {"this_property": ["PBEsol single point, 2 runs (10 atoms, spin-polarised): 8 s (4×4×4 k-mesh) and 15 s (9×9×9 k-mesh) on 4 vCPUs (AMD EPYC).", "PBEsol relaxation, 2 runs (10 atoms, 7×7×7 k-mesh, spin-polarised): 7 s (2 steps) and 11 s (8 steps) on 16 vCPUs (AMD EPYC).", "PBEsol DFPT electron–phonon coupling with its ground state and Boltzmann resistivity (10 atoms, 432 k-points, 16-point q-mesh, 8,192-point fine k- and q-mesh, spin-polarised): 62 min on 60 vCPUs (Intel Xeon).", "Together these used 62 vCPU-hours."]}}